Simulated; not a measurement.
{"formula": "Sc3NS2", "space_group": "P-3m1", "property": "orbital make-up of the electronic states", "method": {"name": "r²SCAN, with Löwdin's projections of the states", "program": "our DFT code", "known_error": "In our tests on 61 crystals, our DFT code and VASP agreed within 0.05 eV on a centre and 1 point on a share nine times in ten, but another choice of orbitals often changes a share by 10 to 60% of itself, and typically moves a centre by 0.1 eV, or by 0.3 for an early metal's d and 0.7 for a metal's p."}, "notes": ["Our DFT code projects the states on free atoms' orbitals, made orthogonal by Löwdin's method, and our own script averages over energy, so counts and shares are approximate.", "A shell's centre is the mean energy of the middle 80% of its filled states, over all its element's atoms, and its marks are the means around their 10% and 90% points. Its count includes its share of the bonds, so a formally empty shell has one too.", "What a shell has below the lowest energy that is counted, as in the 2s bands of N, O and F, is left out, so its count can be short.", "Energies are from the Fermi level, and states are counted down to −12 eV. A shell may have gaps between its marks, so its centre is a mean and needn't be a level. Weight in a distant band can pull a mark far out, and the centre too.", "Densities of states are of both spins, and are converged to about 5%, except beside narrow peaks and in dips. Those at the Fermi level are averaged over about 0.1 eV, so beside a steep edge they take in its tail.", "The rest of the states lies in shells that aren't named, such as most elements' outer s, or in no orbital, as between the atoms. Most metals' empty p shells aren't projected on, so their neighbours' counts and shares take in part of that weight.", "The d shell of Sc is wide enough to take in part of the neighbours' states, so its weight in the filled states and at the Fermi level can be too high."], "values": {"filled_shells": {"Sc 3d": {"electrons_per_atom": 1.7, "centre_eV": -3.53, "lower_mark_eV": -6.4, "upper_mark_eV": -0.3}, "N 2p": {"electrons_per_atom": 4.3, "centre_eV": -4.2, "lower_mark_eV": -5.5, "upper_mark_eV": -3.7}, "S 3p": {"electrons_per_atom": 4.8, "centre_eV": -5.49, "lower_mark_eV": -6.9, "upper_mark_eV": -3.9}}, "states_at_the_fermi_level_per_eV_per_atom": 0.38, "mean_states_per_eV_per_atom_in_ranges_from_the_fermi_level": {"−1.5 to 0 eV": 0.21, "−0.3 to 0 eV": 0.36, "0 to 0.3 eV": 0.37, "0 to 1.5 eV": 0.64}, "shares_at_the_fermi_level_percent": {"Sc 3d": 84, "S 3p": 6, "N 2p": 3, "the rest": 7}, "states_at_the_fermi_level_per_eV_per_atom_of_its_element": {"Sc 3d": 0.63, "N 2p": 0.077, "S 3p": 0.067}}, "structure": {"cell": {"a": 3.461, "c": 8.898}, "sites": [["Sc", "1a", 0, 0, 0], ["Sc", "2d", "1/3", "2/3", 0.3698], ["N", "1b", 0, 0, 0.5], ["S", "2d", "1/3", "2/3", 0.8209]], "relaxed_in": "r²SCAN", "starting_structure": "a calculated one from the Open Quantum Materials Database"}, "ground_state": {"method": "r²SCAN", "program": "our DFT code", "energy_above_hull_meV_per_atom": 77, "magnetic_order": "none"}, "notes_on_the_results": {"notes": ["Within 1.5 eV of the Fermi level the density of states, per eV and atom and averaged over about 0.1 eV, is highest (0.94) at the upper end of that range. Within 1.5 eV of the Fermi level it is lowest (0.065) at the lower end of that range."]}, "run_times": {"this_property": ["Our DFT code, r²SCAN single point with density of states (6 atoms, 576 k-points, 3,872-point k-mesh for the density of states): 9 s on 16 vCPUs (AMD EPYC)."]}}